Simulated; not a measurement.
{"formula": "YbTa2B6", "space_group": "P6/mmm", "property": "Bader charges", "method": {"name": "r²SCAN, with Bader's analysis of the density", "program": "our DFT code", "known_error": "In our tests on over 100 crystals, our DFT code's and VASP's mean charges of an element differed by 0.01 e in the median, and by about 0.3 e at most, in perchlorates, where our DFT code's match a calculation with all the electrons."}, "notes": ["Sites are numbered by element in the order of the structure's list, and are given only where an element's atoms differ by 0.05 e or more.", "A Bader charge is not an oxidation state: in a salt it's usually smaller, and in an alloy it also counts how the atoms share the space.", "Our own script averages the atoms' charges, and gives any maximum of the density on a bond between two like atoms of a non-metal or metalloid to those atoms.", "Electrons between the atoms, as in an electride, count as an atom's unless the density has a maximum there.", "The values leave out spin–orbit coupling.", "The remaining notes are on the crystal's structure and ground state.", "r²SCAN binds trivalent Yb too weakly, by about 0.6 eV for each Yb atom beyond its usual error, and divalent YbCl₂ by 0.4, in our tests against measurement. It also puts Yb's filled 4f levels too high, which narrows the gap of a compound of divalent Yb or closes it."], "caution": "The crystal's structure or ground state is in some doubt; see the notes after the results.", "structure": {"cell": {"a": 3.109, "c": 10.451}, "sites": [["Yb", "1a", 0, 0, 0], ["Ta", "2e", 0, 0, 0.3451], ["B", "2d", "1/3", "2/3", 0.5], ["B", "4h", "1/3", "2/3", 0.1836]], "relaxed_in": "r²SCAN", "starting_structure": "a guess, made by putting other elements into another crystal's structure, and relaxing or resizing it with learned potentials"}, "values": {"mean_charges_e": {"Yb": 1.27, "Ta": 1.59, "B": -0.74}, "charges_of_unlike_sites_e": {"B1": -0.8, "B2": -0.71}, "mean_basin_volumes_Å3": {"Yb": 12.9, "Ta": 11.4, "B": 8.6}}, "ground_state": {"method": "r²SCAN", "program": "our DFT code", "energy_above_hull_meV_per_atom": 0, "magnetic_order": "none"}, "notes_on_the_results": {"notes": ["The remaining notes are on the crystal's structure and ground state.", "Spin–orbit coupling takes the ground state's density of states at the Fermi level from 0.28 to 0.67 per eV per atom. So large a change may come from a sharp peak, and is then unreliable."]}, "run_times": {"this_property": ["Our DFT code, r²SCAN single point with Bader charges (9 atoms, 1,280 k-points): 38 s on 4 vCPUs (Intel Xeon)."]}}